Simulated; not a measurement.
{"formula": "Ti2O3", "space_group": "Cc", "property": "Bader charges", "method": {"name": "r²SCAN+U (U = 1.4 eV on Ti), with Bader's analysis of the density", "program": "our DFT code", "known_error": "In our tests on over 100 crystals, our DFT code's and VASP's mean charges of an element differed by 0.01 e in the median, and by about 0.3 e at most, in perchlorates, where our DFT code's match a calculation with all the electrons."}, "notes": ["Sites are numbered by element in the order of the structure's list, and are given only where an element's atoms differ by 0.05 e or more.", "A Bader charge is not an oxidation state: in a salt it's usually smaller, and in an alloy it also counts how the atoms share the space.", "Our own script averages the atoms' charges, and gives any maximum of the density on a bond between two like atoms of a non-metal or metalloid to those atoms.", "The remaining notes are on the crystal's structure and ground state.", "r²SCAN+U can choose the wrong magnetic order, or give one to a crystal that really has none.", "A U can give moments to a compound with one d electron that really has none, as it does the metal SrVO₃, and VO₂, whose ions really pair.", "With a U, an order of the d orbitals can distort a crystal far more than it really does."], "caution": "The crystal's structure or ground state is in some doubt; see the notes after the results.", "structure": {"cell": {"a": 5.238, "b": 9.109, "c": 9.579, "beta": 91.09}, "sites": [["Ti", "4a", 0, 0.0042, 0], ["Ti", "4a", 0.0028, 0.3293, 0.4614], ["Ti", "4a", 0.0046, 0.3311, 0.7489], ["Ti", "4a", 0.0049, 0.3396, 0.0358], ["O", "4a", 0.1455, 0.1756, 0.6084], ["O", "4a", 0.1616, 0.4732, 0.6145], ["O", "4a", 0.1863, 0.1662, 0.1052], ["O", "4a", 0.3203, 0.3491, 0.8908], ["O", "4a", 0.3528, 0.0146, 0.393], ["O", "4a", 0.3604, 0.3143, 0.3821]], "relaxed_in": "r²SCAN+U (U = 1.4 eV on Ti)", "starting_structure": "a calculated one from the Materials Project"}, "values": {"mean_charges_e": {"Ti": 2.03, "O": -1.35}, "charges_of_unlike_sites_e": {"Ti1": 2.04, "Ti2": 2.0, "Ti3": 2.06, "Ti4": 2.01}, "mean_basin_volumes_Å3": {"Ti": 8.5, "O": 13.4}}, "ground_state": {"method": "r²SCAN+U", "program": "our DFT code", "energy_above_hull_meV_per_atom": 68, "magnetic_order": "antiferromagnetic", "kind_of_order_is_decided_in_this_method": false}, "notes_on_the_results": {"notes": ["The remaining notes are on the crystal's structure and ground state.", "The crystal's relaxation began in space group P-31c with 20 atoms in the primitive cell, and didn't keep that symmetry.", "The crystal lies 68 meV per atom above another structure of this formula, one from OQMD in space group Immm.", "Another structure of this formula, one from the Materials Project in space group C2/c, lies 56 meV per atom below the crystal.", "The magnetic order is undecided, since the lowest states are too close to rank with confidence."]}, "run_times": {"this_property": ["Our DFT code, r²SCAN+U single point with Bader charges (20 atoms, 160 k-points, spin-polarised): 86 s on 16 vCPUs (AMD EPYC)."]}}